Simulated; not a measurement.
{"material": "amorphous Zn₆₆Al₃₄ oxide", "family": "amorphous oxide semiconductors", "design": {"base": "Zn", "second": "Al", "second_percent": 34, "third": null, "third_percent": 0, "fourth": null, "fourth_percent": 0}, "nominal_atomic_percent": {"Al": 15.67, "O": 53.92, "Zn": 30.41}, "method": "One cell of this glass, which learned potentials quenched from the melt and DFT then relaxed. One cell's values scatter about the glass's. Springs kept the hot anions from pairing. So fast a quench leaves more disorder than a real glass has, and the composition may really crystallise or unmix. VASP then calculated the cells in r²SCAN+rVV10 at one k-point, without spin. A learned potential proposes how the ions follow a strain or a field, and directions in which it slides are pinned. That can leave one cell's modulus a fifth too high. The moduli are Voigt's averages, an upper bound. Neighbours are counted within 1.32 times the cation's usual distance to its three nearest anions, and their means are over the cations. The mean bond length averages each kind of bond's median. The formation energy is from the elements' crystals and molecules, with no correction. The electrons' responses are plain r²SCAN's. The spectrum is of independent electrons on a finer mesh, with the empty bands raised by HSE06's shift. Tauc's line is fitted where α is 30,000 to 200,000 per cm, and no gap is given where it ends well below the cells' lowest transitions. The index is at 633 nm, from ε∞ in a finite field, with that spectrum's dispersion.", "check_against_measurements": {"summary": "Against measurements on dense films and bulk glasses of oxides and oxynitrides, this method's mean error, and its root-mean-square error in a change, were: density 1% low and 5% (45 cases); Young's modulus 18% low and 21% (29 cases); index 1% high and 3% (34 cases); dielectric constant κ 3% low and 37% (76 cases); Tauc gap 13% low and 23% (31 cases, and 1 with no value). Over amorphous materials of all sorts, they were 1% high and 2% for 50 bond lengths, and 1% high and 13% for 53 coordination numbers. No formation energy or thermal conductivity was compared.", "properties": {"density": {"bar": "met", "least_change_taken_as_resolved": "12%"}, "Young's modulus": {"bar": "missed, with an error in a change of 21% (23% among films), against a bar of 11% and 64% for predicting no change", "least_change_taken_as_resolved": "26%"}, "refractive index": {"bar": "missed, with an error in a change of 4.1% among films, against a bar of 3.5% and 19% for predicting no change", "least_change_taken_as_resolved": "7%"}, "dielectric constant κ": {"bar": "missed, with an error in a change of 37% (45% among films), against a bar of 15% and 90% for predicting no change", "least_change_taken_as_resolved": "57%"}, "mean bond length": {"bar": "missed, with an error in a change of 2.7% among films, against a bar of 2% and 22% for predicting no change", "least_change_taken_as_resolved": "4%"}, "mean coordination number": {"bar": "missed, with an error in a change of 13% (15% among films), against a bar of 10% and 69% for predicting no change", "least_change_taken_as_resolved": "17%"}}}, "atoms_in_the_cell": {"Al": 16, "O": 55, "Zn": 31}, "density_g_per_cm3": 4.672, "youngs_modulus_gpa": 104.292, "mean_coordination": 4.255, "mean_bond_length_angstrom": 1.916, "formation_energy_ev_per_atom": -2.199, "static_dielectric_constant": 11.647, "refractive_index": 1.869, "bulk_modulus_gpa": 102.514, "shear_modulus_gpa": 39.194, "electronic_dielectric_constant": 3.387, "hse06_gap_between_levels_at_gamma_ev": 3.226, "failures": [], "structure_from_the_learned_potential": {"cubic_cell_side_angstrom": 10.614, "positions_angstrom": {"Al": [[5.433, 0.271, 1.929], [9.482, 8.106, 9.176], [7.987, 2.416, 8.33], [5.706, 6.864, 5.726], [4.184, 9.575, 6.973], [5.499, 3.406, 1.511], [2.941, 1.712, 7.493], [10.039, 8.434, 1.706], [7.082, 7.888, 2.807], [1.426, 9.913, 8.482], [7.662, 5.274, 0.439], [7.847, 0.687, 5.608], [2.48, 4.883, 7.406], [0.314, 6.12, 0.653], [10.381, 2.094, 3.725], [1.149, 9.879, 4.003]], "O": [[2.419, 8.631, 4.195], [5.466, 9.737, 8.142], [7.452, 1.151, 9.641], [3.892, 6.453, 3.017], [5.827, 9.024, 2.438], [1.169, 4.547, 0.265], [7.828, 8.776, 9.335], [6.768, 7.05, 4.332], [2.169, 5.952, 6.042], [3.476, 2.964, 4.134], [2.109, 6.888, 0.619], [1.243, 0.998, 3.75], [0.831, 9.285, 2.354], [9.798, 6.534, 5.137], [3.83, 1.933, 9.012], [7.018, 6.425, 1.721], [2.102, 9.976, 10.12], [0.855, 4.968, 8.063], [8.096, 4.02, 7.21], [6.837, 5.543, 9.543], [2.77, 3.281, 6.781], [4.599, 4.569, 0.516], [10.328, 9.557, 8.612], [4.606, 8.306, 5.739], [0.678, 3.745, 3.376], [6.503, 1.872, 5.284], [7.132, 3.649, 0.888], [4.607, 1.93, 1.457], [1.893, 1.641, 1.072], [9.34, 2.696, 9.453], [6.998, 1.068, 2.194], [5.823, 3.946, 3.149], [4.752, 7.535, 10.37], [0.144, 6.695, 2.359], [3.864, 0.608, 6.427], [3.727, 5.237, 8.627], [0.058, 2.527, 5.535], [0.093, 9.679, 5.399], [7.717, 9.55, 5.761], [6.164, 2.746, 8.137], [8.685, 8.608, 2.891], [9.423, 6.937, 7.936], [9.807, 2.024, 1.963], [8.554, 4.053, 3.996], [9.382, 5.251, 0.276], [6.431, 7.036, 7.309], [9.525, 10.073, 0.84], [5.253, 5.153, 5.67], [8.618, 1.266, 7.075], [4.283, 0.235, 3.366], [2.614, 8.91, 7.567], [1.422, 0.881, 7.741], [5.011, 10.387, 0.241], [10.206, 7.678, 0.084], [8.901, 1.064, 4.211]], "Zn": [[10.425, 4.172, 9.395], [2.453, 7.779, 5.915], [0.111, 6.144, 6.727], [5.615, 0.906, 9.048], [8.419, 2.252, 0.57], [10.506, 0.757, 6.501], [9.233, 3.699, 5.804], [4.939, 6.432, 1.392], [4.925, 3.705, 9.259], [2.098, 7.245, 2.671], [7.325, 2.509, 3.496], [2.916, 1.666, 2.756], [0.735, 0.152, 0.991], [9.223, 8.401, 5.086], [4.196, 4.773, 4.016], [10.208, 5.35, 3.675], [7.139, 5.286, 3.629], [7.15, 8.898, 7.45], [1.814, 3.286, 5.03], [3.368, 0.993, 0.014], [3.029, 8.388, 10.468], [5.288, 6.464, 8.828], [8.619, 0.098, 2.47], [8.888, 10.557, 9.652], [7.918, 5.794, 7.97], [0.729, 3.149, 1.45], [4.351, 8.909, 3.782], [4.623, 1.496, 4.854], [6.183, 3.613, 6.386], [2.897, 5.236, 10.479], [6.045, 8.979, 10.084]]}}, "structure_relaxed_by_dft": {"cubic_cell_side_angstrom": 10.587, "positions_angstrom": {"Al": [[5.406, 0.265, 1.925], [9.453, 8.088, 9.143], [7.977, 2.393, 8.312], [5.7, 6.853, 5.71], [4.173, 9.545, 6.959], [5.471, 3.4, 1.52], [2.943, 1.72, 7.487], [10.018, 8.414, 1.687], [7.073, 7.867, 2.789], [1.42, 9.889, 8.462], [7.626, 5.253, 0.417], [7.82, 0.671, 5.597], [2.49, 4.88, 7.383], [0.313, 6.11, 0.631], [10.356, 2.085, 3.728], [1.145, 9.841, 3.997]], "O": [[2.41, 8.595, 4.183], [5.456, 9.71, 8.128], [7.414, 1.141, 9.635], [3.892, 6.453, 3.026], [5.82, 9.001, 2.417], [1.161, 4.544, 0.255], [7.81, 8.757, 9.323], [6.756, 7.037, 4.315], [2.157, 5.914, 5.993], [3.468, 2.951, 4.122], [2.113, 6.885, 0.612], [1.233, 0.987, 3.756], [0.833, 9.261, 2.343], [9.747, 6.484, 5.122], [3.832, 1.958, 8.996], [7.011, 6.41, 1.701], [2.079, 9.966, 10.101], [0.876, 4.984, 8.067], [8.102, 3.991, 7.206], [6.759, 5.466, 9.499], [2.771, 3.28, 6.766], [4.573, 4.558, 0.532], [10.295, 9.536, 8.571], [4.591, 8.278, 5.73], [0.684, 3.731, 3.372], [6.487, 1.859, 5.277], [7.098, 3.633, 0.879], [4.594, 1.921, 1.462], [1.867, 1.655, 1.073], [9.339, 2.635, 9.44], [6.98, 1.053, 2.19], [5.811, 3.933, 3.153], [4.757, 7.529, 10.351], [0.132, 6.678, 2.337], [3.847, 0.604, 6.421], [3.734, 5.244, 8.595], [0.054, 2.528, 5.535], [0.097, 9.627, 5.398], [7.679, 9.508, 5.721], [6.165, 2.735, 8.113], [8.675, 8.581, 2.883], [9.381, 6.927, 7.894], [9.76, 2.031, 1.978], [8.531, 4.04, 3.981], [9.344, 5.251, 0.225], [6.429, 7.027, 7.289], [9.495, 10.052, 0.831], [5.257, 5.141, 5.666], [8.59, 1.222, 7.073], [4.26, 0.217, 3.356], [2.606, 8.879, 7.556], [1.421, 0.89, 7.734], [4.952, 10.345, 0.251], [10.193, 7.667, 0.068], [8.886, 1.053, 4.218]], "Zn": [[10.402, 4.13, 9.349], [2.434, 7.75, 5.903], [0.115, 6.127, 6.709], [5.582, 0.912, 9.018], [8.364, 2.206, 0.592], [10.486, 0.751, 6.486], [9.237, 3.745, 5.782], [4.928, 6.421, 1.391], [5.006, 3.759, 9.256], [2.088, 7.224, 2.663], [7.313, 2.495, 3.487], [2.896, 1.663, 2.747], [0.734, 0.151, 0.973], [9.191, 8.357, 5.072], [4.173, 4.762, 4.019], [10.18, 5.33, 3.641], [7.118, 5.27, 3.629], [7.152, 8.889, 7.436], [1.808, 3.283, 5.027], [3.345, 1.029, 0.017], [3.052, 8.406, 10.465], [5.259, 6.502, 8.781], [8.606, 0.088, 2.477], [8.894, 10.565, 9.598], [7.886, 5.764, 7.95], [0.699, 3.159, 1.442], [4.339, 8.858, 3.762], [4.61, 1.484, 4.839], [6.177, 3.598, 6.363], [2.89, 5.232, 10.436], [6.048, 8.982, 10.079]]}}, "run_times": ["melt and quench on the learned potential PET-MAD-S 1.6 (with VASP's single points, to correct its pressure), 6 runs (102 atoms): 3,200 to 4,021 s each on 16 vCPUs (AMD EPYC).", "r²SCAN+rVV10 relaxation in VASP, 6 runs (102 atoms): 488 to 2,297 s each on 16 vCPUs (AMD EPYC, Intel Xeon).", "r²SCAN response to a field in VASP, 4 runs (102 atoms): 940 to 2,223 s each on 16 vCPUs (AMD EPYC, Intel Xeon).", "r²SCAN+rVV10 force constants in VASP, 4 runs (102 atoms): 1,220 to 1,595 s each on 16 vCPUs (AMD EPYC, Intel Xeon).", "r²SCAN+rVV10 elastic constants in VASP, 6 runs (102 atoms): 1,533 to 2,705 s each on 16 vCPUs (AMD EPYC).", "HSE06 levels in VASP, 4 runs (102 atoms): 172 to 358 s each on 16 vCPUs (AMD EPYC, Intel Xeon).", "r²SCAN optical spectrum in VASP, 4 runs (102 atoms): 875 to 1,266 s each on 16 vCPUs (AMD EPYC, Intel Xeon)."]}